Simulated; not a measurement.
{"formula": "AgCuAl2Te4", "space_group": "I-4", "property": "point defect", "of": {"defect": "N on Te's site"}, "method": {"name": "r²SCAN+rVV10 supercell at one k-point, searched from several starting structures in PBEsol, corrected for its size, and set against HSE06's band edges", "program": "VASP 6.6.1, with our DFT code for the band edges and the permittivity, and pydefect 0.10.1 for the correction", "known_error": "Twenty-four acceptors' levels were 0.26 eV from measured ones on average, and mostly too deep; formation energies were 0.5 eV off for Schottky and Frenkel pairs, nearly all in halides, and a like calculation of neutral oxygen vacancies was 0.8 eV off."}, "notes": ["Charges from +1 to −1 were calculated, in a supercell of 48 atoms whose images lie 11.5 Å apart. There, at one mean-value k-point, away from Γ, VASP relaxed eight defect structures with PBEsol, and then, with r²SCAN+rVV10, the best at each charge that the defect held. A relaxation stops, often at its first step in the second functional, once it is predicted to gain under 4 meV more in the first or 8 meV in the second, and that gain is counted. One that runs out of steps may have up to 50 meV left. The size correction (after Kumagai and Oba) uses a static permittivity of 9.7 to 9.9 by axis.", "N₂ is taken as no richer than at 1000 K and 1 bar, and all else is at 0 K.", "Only the nearest neighbours are listed, so longer bonds may be left out.", "The remaining notes are on the crystal's structure and ground state.", "r²SCAN+rVV10 puts Cu's and Ag's filled d levels too high, so such a compound's gap is typically 0.6 to 1.1 eV too narrow, and can close.", "With spin–orbit coupling a gap in r²SCAN+rVV10 is usually too narrow, so it needn't be nearer the real one than the gap without."], "caution": "Some of these results are doubtful; see the notes after them.", "structure": {"cell": {"a": 6.16, "c": 12.05}, "sites": [["Ag", "2a", 0, 0, 0], ["Cu", "2c", 0, 0.5, 0.25], ["Al", "2b", 0, 0, 0.5], ["Al", "2d", 0, 0.5, 0.75], ["Te", "8g", 0.2372, 0.2445, 0.3692]], "relaxed_in": "r²SCAN+rVV10", "starting_structure": "a calculated one from the Open Quantum Materials Database"}, "values": {"host_band_gap_eV": 2.12, "stable_charges": [0, -1], "transition_levels": [{"charges": "0/-1", "above_valence_band_eV": 0.08, "below_conduction_band_eV": 2.04, "kind": "shallow acceptor"}], "formation_energy_with_fermi_level_at_valence_band_top_eV": {"0": 3.35, "-1": 3.43}, "formation_energy_with_fermi_level_in_mid_gap_eV": 2.37, "growth_for_these_energies": {"favours_the_defect": "most", "chemical_potentials_from_elements_at_0_K_eV": {"N": -1.9, "Te": 0.0}, "in_equilibrium_with": ["the phases into which the crystal would decompose, in its place", "solid AgAlTe₂ from the Materials Project", "solid AlN from the Materials Project", "solid CuTe from the Materials Project"]}}, "ground_state": {"method": "r²SCAN+rVV10", "program": "our DFT code", "energy_above_hull_meV_per_atom": 7, "magnetic_order": "none"}, "notes_on_the_results": {"notes": ["Aligned by the mean electrostatic potential, HSE06's valence-band top lies 0.43 eV below r²SCAN+rVV10's, and its conduction-band bottom 0.10 eV above r²SCAN+rVV10's, whose gap is 1.60 eV with the supercell's settings. These values leave out spin–orbit coupling, which narrows the ground state's gap by 0.14 eV. Unless it is said below, a deep level stays put while those edges move, so its depth changes by that edge's shift.", "The level (0/−1) is shallow: no deeper state of its hole was found by a search that began in PBEsol, and a hydrogen-like model with a calculated band mass of 0.55 free-electron masses binds it by roughly 0.078 eV.", "At a charge of −1, it has 2 Al at 1.83 Å, 1 Cu at 1.98 Å and 1 Ag at 2.31 Å, where Te had 1 Cu at 2.58 Å, 2 Al at 2.63 Å and 1 Ag at 2.75 Å, and lies 0.4 Å off the site, and one Cu atom has moved 0.9 Å towards the defect's site.", "These energies put the crystal 7 meV per atom above its competing phases of other formulas, which is within the functional's error, so it is taken as level with them, which narrows the chemical potentials' range or fixes them.", "With the Fermi level at the valence-band top, the formation energy is 4.98 eV at a charge of +1. By these runs that charge is never stable, and in a larger cell the defect may not keep it."]}, "run_times": {"this_property": ["Our DFT code, r²SCAN single point, 2 runs (8 atoms): 10 s (36 k-points) and 19 s (200 k-points) on 4 vCPUs (AMD EPYC).", "Our DFT code, r²SCAN single point with band energies, 3 runs (8 atoms): from 14 s (36 k-points, bands at 18 k-points) to 20 s (36 k-points, bands at 62 k-points) on 4 vCPUs (AMD EPYC), summing to 48 s.", "Our DFT code, HSE06 single point with band energies (8 atoms, 4×4×4 k-mesh, bands at 2 k-points): 80 s on 16 vCPUs (AMD EPYC).", "Our DFT code, r²SCAN DFPT Γ-point phonons, permittivity and Born charges with their ground state (8 atoms, 75 k-points, 6×6×6 k-mesh for the density and further k-points of its own for the field's response): 62 s on 16 vCPUs (AMD EPYC).", "pydefect, finite-size charge corrections, 7 runs: 2 s each on 4 vCPUs (AMD EPYC), summing to 14 s.", "Its runs, timed or not, include those on the perfect crystal, and any on an element, but not those behind its hull of competing phases."]}}